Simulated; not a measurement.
{"formula": "KPdPS4", "space_group": "P4_2/mnm", "property": "surface energy and band edges", "of": {"face": "(1 1 2)", "termination": "half a plane of P, with S at 0.36 Å beneath it as cut"}, "method": {"name": "r²SCAN+rVV10 on a slab, with HSE06 for the band edges that are marked so", "program": "dft", "known_error": "In our tests on ten faces, ionisation energies were on average 0.4 eV off in HSE06 and 0.8 in r²SCAN, and up to 1.1 and 1.7 too low (MgO), and seven faces' affinities 0.3 and 0.4 eV off on average, and up to 0.9 and 1.2; the surface energy is untested."}, "notes": ["The band edges are the crystal's own, and leave out the face's states in the gap.", "The cut leaves half of one plane on each side, and a face that ends in a whole plane can have very different values.", "The cut breaks 6.2 K–S (3.25 to 3.45 Å), 1.0 Pd–S (2.34 Å) and 1.0 P–S (2.04 Å) bonds per nm², for the two new faces together.", "The slab is bare and stoichiometric. A learned potential (PET-OMat) chose its cut and starting positions, from which r²SCAN+rVV10 relaxed it, with its middle held. A reconstruction may have been missed.", "The remaining notes are on the crystal's structure and ground state.", "A real form can lie above another if it is made at high pressure or temperature. DFT can also misrank two forms, as r²SCAN puts rutile above anatase, and hcp Co above bcc.", "The gap in r²SCAN+rVV10 is typically 20 to 30% too narrow, by our tests."], "values": {"surface_energy_J_per_m2": 0.44, "ionisation_energy_eV": 5.55, "electron_affinity_eV": 3.9, "ionisation_energy_hse06_eV": 6.16, "electron_affinity_hse06_eV": 3.52, "gap_at_face_eV": 0.59, "filled_surface_states_above_valence_top_eV": 0.94, "empty_surface_states_below_conduction_bottom_eV": 0.12, "tensile_surface_stress_averaged_over_directions_N_per_m": 0.0, "outer_atoms_move_out_from_slab_middle_A": {"P": -0.59}}, "structure": {"cell": {"a": 8.573, "c": 10.378}, "sites": [["K", "4d", 0, 0.5, 0.25], ["Pd", "2a", 0, 0, 0], ["Pd", "2b", 0, 0, 0.5], ["P", "4f", 0.2492, 0.2492, 0], ["S", "8i", 0.2288, 0.4873, 0], ["S", "8j", 0.1426, 0.1426, 0.1524]], "relaxed_in": "r²SCAN+rVV10", "starting_structure": "a calculated one from the Materials Project", "slab": {"atoms": 140, "thickness_A": 19.7, "surface_cell": {"a": 12.12, "b": 15.96, "gamma": 90.0}}}, "ground_state": {"method": "r²SCAN+rVV10", "program": "dft", "energy_above_hull_meV_per_atom": 8, "magnetic_order": "none"}, "notes_on_the_results": {"notes": ["Another cut of this face gives 0.4 J/m².", "The remaining notes are on the crystal's structure and ground state.", "The crystal lies 8 meV per atom above another structure of this formula, one from OQMD in space group I4/mcm."]}, "run_times": {"this_property": ["The learned potential PET-OMat, first guess at the structure, which DFT may not use (28 atoms): 8 s on 4 vCPUs (AMD EPYC).", "The learned potential PET-OMat, screening and relaxations of candidate slabs, 3 runs (at most 128 atoms): from 80 s (1 face) to 7.3 min (12 faces) on 16 vCPUs, summing to 11 min.", "r²SCAN+rVV10 relaxation in a fixed cell, 12 runs (cell with vacuum): from 11 s (28 atoms, 4 k-points, 5 steps) to 9.0 min (140 atoms, 10 k-points, 6 steps) on 16 vCPUs, summing to 33 min.", "r²SCAN+rVV10 single point, 15 runs: from 16 s (28 atoms, 9 k-points, cell with vacuum) to 10 min (140 atoms, 21 k-points, cell with vacuum) on 16 vCPUs, summing to 34 min.", "r²SCAN+rVV10 single point, 2 runs (28 atoms): 27 s (3×3×3 k-mesh) and 34 s (4 k-points, cell with vacuum) on 4 vCPUs (Intel Xeon).", "r²SCAN+rVV10 single point with band energies, 4 runs (cell with vacuum): from 79 s (56 atoms, 9 k-points, bands at 16 k-points) to 16 min (140 atoms, 21 k-points, bands at 10 k-points) on 16 vCPUs (Intel Xeon), summing to 34 min.", "r²SCAN+rVV10 single point with band energies, 2 runs (28 atoms, bands at 1 k-point): 26 s (8 k-points) and 46 s (3×3×3 k-mesh) on 4 vCPUs (Intel Xeon).", "HSE06 single point with band energies (28 atoms, 3×3×3 k-mesh, bands at 2 k-points): 54 s on 32 vCPUs (Intel Xeon).", "HSE06 single point, 4 runs (cell with vacuum): from 51 s (28 atoms, 4 k-points) to 9.2 min (84 atoms, 4 k-points) on 16 vCPUs, summing to 24 min.", "Together these used 37 vCPU-hours.", "These runs were for 5 cuts of its faces together."]}}